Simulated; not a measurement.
{"formula": "Ca4Al6O13", "space_group": "I-43m", "property": "Pockels effect", "method": {"name": "r²SCAN perturbation theory for χ⁽²⁾, the Raman tensors, the Born charges and the vibrations at Γ, in a clamped cell at 0 K and at low optical frequency", "program": "The DFT code, with our own scripts for combining those by Veithen, Gonze and Ghosez's formula", "known_error": "In our tests on ten bulk crystals with gaps over 1.5 eV in r²SCAN, a main entry was typically 16% from the measured one and 0.6 to 1.3 times it, but three or four times off against films of AlN and GaN, and other entries were rougher."}, "notes": ["r is in Voigt's notation, with x, y and z along a, b and c. Symmetry gives the entries that aren't listed, and all change sign in the inverted crystal.", "Each largest value is over all polarisations of the light and directions of the field. The field's sense, which isn't given, is the one that makes r positive, and its parts' signs follow that.", "A field E changes the refractive index n by −n³rE/2.", "A direction in square brackets is a lattice vector's.", "The remaining notes are on the crystal's structure and ground state.", "The gap in r²SCAN is typically 20 to 30% too narrow, by our tests."], "caution": "The crystal's structure or ground state is in some doubt; see the notes after the results.", "structure": {"cell": {"a": 8.794}, "sites": [["Ca", "8c", 0.1538, 0.1538, 0.1538], ["Al", "12d", 0.25, 0.5, 0], ["O", "2a", 0, 0, 0], ["O", "24g", 0.1396, 0.1396, 0.41]], "relaxed_in": "r²SCAN", "starting_structure": "a calculated one from the Materials Project"}, "values": {"largest_r_pm_per_V": 0.89, "largest_n3r_pm_per_V": 3.74, "largest_n3r_over_the_permittivity_along_the_field_pm_per_V": 0.59, "of_the_largest_r": {"light_polarised": "along [111]", "field": "along [111]", "electrons_part_pm_per_V": 0.17, "ions_part_pm_per_V": 0.72, "clamped_permittivity_along_the_field": 6.35, "vibrations_that_give_most": [{"frequency_cm-1": 340, "part_pm_per_V": 0.53, "kinetic_energy": "78% on O and 18% on Ca"}, {"frequency_cm-1": 121, "part_pm_per_V": -0.2, "kinetic_energy": "66% on O and 26% on Ca"}, {"frequency_cm-1": 201, "part_pm_per_V": 0.15, "kinetic_energy": "64% on Ca and 26% on O"}]}, "r_pm_per_V": {"r41": 0.77}, "electrons_parts_pm_per_V": {"r41": 0.15}, "ions_parts_pm_per_V": {"r41": 0.63}, "refractive_index": 1.612}, "ground_state": {"method": "r²SCAN", "program": "dft", "energy_above_hull_meV_per_atom": 38, "magnetic_order": "none"}, "notes_on_the_results": {"notes": ["The electrons' response keeps r²SCAN's own gap, which is about 4.5 eV on its k-mesh, though a mesh can miss the band edges. The cell is clamped, as above its acoustic resonances, so the part that a piezoelectric strain adds is left out.", "The product n³r is largest for about the same light and field as r.", "The ratio of n³r to the clamped permittivity along the field is largest for about the same light and field as r.", "The remaining notes are on the crystal's structure and ground state.", "Learned potentials relaxed some other structures of this formula and put them higher, and DFT didn't calculate them, so one may still be lower."]}, "run_times": {"this_property": ["r²SCAN DFPT Raman tensors and χ⁽²⁾ with their ground state (23 atoms, 2×2×2 k-mesh, 4×4×4 k-mesh for the field's response in a reduced basis): 13 min on 16 vCPUs (AMD EPYC).", "r²SCAN DFPT Γ-point phonons, permittivity and Born charges with their ground state (23 atoms, 3×3×3 k-mesh): 75 s on 16 vCPUs (AMD EPYC).", "Together these used 3.9 vCPU-hours."]}}